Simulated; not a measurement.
{"formula": "CaScSe2", "space_group": "R-3m", "property": "optical response and colour of a metal", "method": {"name": "r²SCAN", "program": "dft", "known_error": "In our tests on 21 metals, its reflectance near 633 nm missed the measured one by 4 percentage points in the median, but by 19 to 28 in copper, TiN and AuAl₂, and in an earlier test by 38 in VN."}, "notes": ["The spectrum is that of independent particles, without local fields or spin–orbit coupling. The free electrons' damping isn't calculated, but taken as 0.1 eV. The transitions between bands are smeared by 0.1 eV, and their lifetimes, which would smooth peaks and dips, are left out.", "A reflectance is a flat surface's at normal incidence, and the colour is that of its mirror reflection in daylight. They and ε are means over polarisations. The film is free-standing and has that mean ε, and the sunlight is AM1.5G. The sphere is far smaller than the wavelength, and a value for a range is a mean over photon energy. The dip is the lowest clear local minimum from 390 to 750 nm, and its place is only rough.", "The lowest plasmon is taken as the first energy at which ε₁ rises through zero with an ε₂ under 2, or under 5 if that zero is sharp. The strongest peak of energy loss can lie far higher."], "structure": {"cell": {"a": 3.981, "c": 19.925}, "sites": [["Ca", "3a", 0, 0, 0], ["Sc", "3b", 0, 0, 0.5], ["Se", "6c", 0, 0, 0.2442]], "relaxed_in": "r²SCAN", "starting_structure": "a calculated one from the Alexandria database"}, "values": {"unscreened_plasma_energy_of_free_electrons_eV": 3.95, "least_unscreened_plasma_energy_over_polarisations_eV": 3.17, "polarisation_of_plasmon_and_onset": "across c", "lowest_plasmon_eV": 1.79, "interband_onset_eV": null, "width_of_clear_window_above_plasmon_eV": 0.0, "reflectance_percent": {"450 nm": 12, "550 nm": 10, "633 nm": 12, "650 nm": 14}, "permittivity_at_633_nm": {"ε1": 1.2, "ε2": 2.1}, "dip_in_reflectance": {"wavelength_nm": 520, "reflectance_percent": 10}, "interband_ε2": {"0.5 eV": 0.89, "0.75 eV": 0.53, "1 eV": 0.66, "1.25 eV": 7.0, "1.5 eV": 4.0, "2 eV": 1.9, "3 eV": 0.68, "5 eV": 6.8}, "colour_CIELAB": {"L*": 39, "a*": 6, "b*": -4, "C*": 7}, "sunlight_absorbed_by_an_opaque_piece_percent": 63, "daylight_through_a_10_nm_film_percent": 82, "width_of_hyperbolic_range_eV": 0.23, "absorption_of_a_small_sphere_in_water_um2_per_um3": {"400 to 700 nm": 9.6, "700 to 1350 nm": 25}, "mean_interband_ε2_from_800_to_2500_nm": 2.6}, "ground_state": {"method": "r²SCAN", "program": "dft", "energy_above_hull_meV_per_atom": 50, "magnetic_order": "none"}, "notes_on_the_results": {"notes": ["The free electrons' plasma energy is 3.95 eV (4.3 across c and 3.2 along c). The plasmon is given for light polarised across c, where the crystal conducts best. With the transitions between bands, the lowest plasmon lies at 1.79 eV, where that polarisation's ε₁ rises through zero and ε₂, with the free electrons' part, is 1.8. By axis, the lowest plasmons are: 1.79 eV across c and 0.88 eV along c.", "Up to 8 eV, the mean ε₂ of the transitions between bands has local peaks of 6.7 at 1.3 eV and 8.5 at 5.6 eV. For light polarised across c, the ε₂ of the transitions between bands is already over 1 at 0.3 eV, the lowest energy that is looked at, so no onset is given. But it falls under 1 higher up. Counting only energies below 5 eV, it stays there longest from 2.24 eV, and that stretch ends at 3.03 eV. It is over 1 at the plasmon, so no clear window, in which it would stay under 1, opens there.", "At 633 nm, by axis, ε is 1.1 + 1.5i across c and 1.4 + 3.5i along c. Depending on the polarisation, it reflects 8% across c and 20% along c, a contrast of 12 points.", "Between 0.5 and 5 eV, a small sphere of it in water absorbs with its most prominent peak at 1.43 eV, where its cross-section for each volume is 40 μm² per μm³ and ε is −2.8 + 2.8i for the polarisation that absorbs most. The sphere's plasmon needs ε₁ near −3.5 and a small ε₂.", "From 0.92 eV to 1.15 eV the crystal is hyperbolic: ε₁ is negative for one polarisation and positive for another, and in both larger in size than ε₂. The loss matters least at 1.00 eV, where ε is −11 + 2.5i across c and 5.9 + 1.6i along c. Its lower end is set by the positive ε₁, and just beyond it ε is 1.3 + 1.5i along c. Its upper end is set by the positive ε₁, and just beyond it ε is 12 + 13i along c."]}, "run_times": {"this_property": ["r²SCAN single point with independent-particle optics (4 atoms, 864 k-points, 64 bands, k·p interpolation between the k-points): 45 s on 4 vCPUs (Intel Xeon)."]}}